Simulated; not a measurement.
{"formula": "AgAsOSe", "space_group": "P2_1", "property": "relaxed structure and formation energy", "method": {"name": "r²SCAN", "program": "dft", "known_error": "On compounds other than oxides and halides in our tests, it missed measured formation enthalpies by 0.06 eV per atom and volumes by 1.6% on average. Its competing phases and elements may have used any of our builds. Put on one zero, their energies agreed within 0.13 meV per atom in nine of ten, but about one magnetic run in fifty ended in another state."}, "notes": ["The hull is built from a list of measured and predicted phases of these elements, in the same method. Most of those were relaxed by a learned potential and then loosely by DFT, which in a few left the potential's cell as it was.", "In our tests the cohesive energies of 22 transition metals missed by 0.4 eV per atom on average, and a compound carries its elements' errors in proportion.", "A label such as Ag1 counts that element's sites, in the structure's order.", "Our list of phases has no other structure of this formula, so none was compared.", "r²SCAN puts Cu's and Ag's filled d levels too high, so such a compound's gap is typically 0.6 to 1.1 eV too narrow, and can close."], "caution": "Some of these results are doubtful; see the notes after them.", "structure": {"cell": {"a": 7.01, "b": 4.649, "c": 10.402, "beta": 85.66}, "sites": [["Ag", "2a", 0.0562, 0, 0.1519], ["Ag", "2a", 0.3672, 0.7095, 0.9792], ["As", "2a", 0.1462, 0.3317, 0.4536], ["As", "2a", 0.3756, 0.0815, 0.6857], ["O", "2a", 0.0808, 0.9606, 0.4734], ["O", "2a", 0.2772, 0.3701, 0.5947], ["Se", "2a", 0.1096, 0.9991, 0.8473], ["Se", "2a", 0.4339, 0.9205, 0.1997]], "relaxed_in": "r²SCAN", "before_relaxation": {"source": "a calculated one from the Open Quantum Materials Database", "space_group": "P2_1", "cell": {"a": 6.201, "b": 4.93, "c": 11.473, "beta": 92.31}, "sites": [["Ag", "2a", 0.0377, 0, 0.161], ["Ag", "2a", 0.311, 0.7659, 0.9765], ["As", "2a", 0.1601, 0.2154, 0.4611], ["As", "2a", 0.4281, 0.0603, 0.7116], ["O", "2a", 0.0882, 0.8604, 0.4805], ["O", "2a", 0.3433, 0.2704, 0.587], ["Se", "2a", 0.0801, 0.9979, 0.803], ["Se", "2a", 0.4592, 0.955, 0.171]]}}, "values": {"formation_energy_eV_per_atom": -0.556, "energy_above_hull_meV_per_atom": 60, "cohesive_energy_eV_per_atom": 3.33, "band_gap_eV": 1.53, "gap_is_direct": true, "least_direct_gap_eV": 1.53, "density_g_per_cm3": 5.46, "volume_Å3_per_atom": 21.13, "magnetic_order": "none", "dimensions_of_bonding": 3, "is_polar": true, "nearest_neighbours_Å": {"As–O": 1.79, "As–Se": 2.44, "Ag–Se": 2.57}, "neighbours": {"Ag1": "4 Se (3 at 2.59 to 2.76 and 1 at 3.16 Å) and 1 Ag at 3.04 Å [AgSe₄, with angles of 91 to 127°]", "Ag2": "3 Se (1 at 2.57, 1 at 2.61 and 1 at 2.71 Å) and 3 Ag (2 at 3.03 and 1 at 3.04 Å)", "As1": "3 O (1 at 1.79, 1 at 1.80 and 1 at 1.81 Å) [AsO₃ trigonal pyramid]", "As2": "1 O at 1.81 Å and 2 Se at 2.44 Å [AsOSe₂ trigonal pyramid]", "O1 and O2": "2 As at 1.79 to 1.81 Å (125 to 126° apart)", "Se1": "1 As at 2.44 Å and 4 Ag (3 at 2.59 to 2.71 and 1 at 3.16 Å)", "Se2": "1 As at 2.44 Å and 3 Ag (1 at 2.57, 1 at 2.61 and 1 at 2.76 Å)"}, "shortest_distances_of_other_pairs_Å": {"Ag–O": 3.37}, "lowest_mixture_of_other_formulas": [{"formula": "Ag3AsSe3", "space_group": "Pnma", "share_of_atoms": 0.583, "formation_energy_eV_per_atom": -0.153}, {"formula": "As2O3", "space_group": "P2_1/c", "share_of_atoms": 0.417, "formation_energy_eV_per_atom": -1.265, "structure_is_from": "the Materials Project"}], "energy_above_that_mixture_meV_per_atom": 60}, "notes_on_the_results": {"notes": ["DFT reaches this structure both by itself and after a learned potential has taken the relaxation's first steps. No distortion of lower symmetry was looked for, except any that an order of spins or orbitals brings, so the crystal may be unstable against one.", "The crystal's relaxation moved far from the starting structure.", "Through its 4 Se, Ag1 shares edges with 3 Ag, and corners with 5 Ag (Ag–Se–Ag 82 to 139°) and 4 As. Through its 3 Se, Ag2 shares an edge with 1 Ag, and corners with 5 Ag (Ag–Se–Ag 72 to 139°) and 3 As. Through its 3 O, As1 shares corners with 3 As (As–O–As 125 to 126°). Through its 1 O and 2 Se, As2 shares corners with 7 Ag and 1 As (As–O–As 126°).", "The formation energy is relative to fcc Ag, black As (not its usual form), O₂ molecules and trigonal Se.", "No moments survive from a start with parallel spins.", "The band gap is direct, at the zone-boundary point k = (0, 0, 0.5). Here k is in the reciprocal axes of the conventional cell."]}, "run_times": {"relaxation_and_ground_state": ["The learned potential PET-MAD, first guess at the structure, which DFT may not use (16 atoms): 16 s on 4 vCPUs (AMD EPYC).", "r²SCAN single point, 2 runs (16 atoms, spin-polarised): 32 s (24 k-points) and 33 s (32 k-points) on 4 vCPUs (AMD EPYC).", "r²SCAN single point (16 atoms, 120 k-points): 21 s on 16 vCPUs (AMD EPYC).", "r²SCAN relaxation (16 atoms, 32 k-points, 11 steps): 26 s on 16 vCPUs (AMD EPYC).", "r²SCAN relaxation, 2 runs (16 atoms): 18 s (18 k-points, 2 steps) and 56 s (16 k-points, 13 steps) on 4 vCPUs (AMD EPYC).", "r²SCAN single point with band energies (16 atoms, 32 k-points, bands at 86 k-points): 17 s on 16 vCPUs (AMD EPYC).", "r²SCAN single point with band energies (16 atoms, 32 k-points, bands at 17 k-points): 25 s on 4 vCPUs (AMD EPYC).", "Together these used 29 vCPU-minutes."]}}